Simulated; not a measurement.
{"formula": "C16H12N2NiO8S4", "space_group": "P-1", "property": "Bader charges", "method": {"name": "r²SCAN+rVV10, with Bader's analysis of the density", "program": "our DFT code", "known_error": "In our tests on over 100 crystals, our DFT code's and VASP's mean charges of an element differed by 0.01 e in the median, and by about 0.3 e at most, in perchlorates, where our DFT code's match a calculation with all the electrons."}, "notes": ["Sites are numbered by element in the order of the structure's list, and are given only where an element's atoms differ by 0.05 e or more.", "A Bader charge is not an oxidation state: in a salt it's usually smaller, and in an alloy it also counts how the atoms share the space.", "Our own script averages the atoms' charges, and gives any maximum of the density on a bond between two like atoms of a non-metal or metalloid to those atoms."], "caution": "The crystal's structure or ground state is in some doubt; see the notes after the results.", "values": {"mean_charges_e": {"N": -1.37, "H": 0.3, "Ni": 0.57, "C": 0.55, "O": -1.22, "S": -0.11}, "charges_of_unlike_sites_e": {"H1": 0.15, "H2": 0.17, "H3": 0.66, "H4": 0.16, "H5": 0.54, "H6": 0.12, "C1": 1.73, "C2": 0.05, "C3": 0.83, "C4": 0.01, "C5": 0.52, "C6": 0.71, "C7": 0.04, "C8": 0.48, "S1": -0.17, "S2": -0.05}, "mean_basin_volumes_Å3": {"N": 13.1, "H": 4.4, "Ni": 13.3, "C": 8.7, "O": 16.7, "S": 26.4}}, "structure": {"cell": {"a": 6.959, "b": 7.359, "c": 9.917, "alpha": 77.44, "beta": 71.78, "gamma": 86.92}, "sites": [["N", "2i", 0.4444, 0.5951, 0.6846], ["H", "2i", 0.1197, 0.8956, 0.4821], ["H", "2i", 0.1911, 0.5271, 0.8641], ["H", "2i", 0.2945, 0.329, 0.0533], ["H", "2i", 0.3047, 0.3294, 0.4945], ["H", "2i", 0.4678, 0.4897, 0.2612], ["H", "2i", 0.4893, 0.8737, 0.3625], ["Ni", "1a", 0, 0, 0], ["C", "2i", 0.0939, 0.263, 0.2424], ["C", "2i", 0.1251, 0.7155, 0.6826], ["C", "2i", 0.1599, 0.7085, 0.2173], ["C", "2i", 0.2123, 0.8105, 0.5401], ["C", "2i", 0.247, 0.606, 0.7539], ["C", "2i", 0.3382, 0.7486, 0.0776], ["C", "2i", 0.4189, 0.7986, 0.4728], ["C", "2i", 0.4662, 0.3113, 0.4516], ["O", "2i", 0.1492, 0.3529, 0.1049], ["O", "2i", 0.1815, 0.5949, 0.3219], ["O", "2i", 0.2056, 0.1705, 0.302], ["O", "2i", 0.4947, 0.6595, 0.0779], ["S", "2i", 0.0599, 0.1729, 0.7848], ["S", "2i", 0.3096, 0.9119, 0.935]], "relaxed_in": "r²SCAN+rVV10", "starting_structure": "a measured one from the Crystallography Open Database"}, "ground_state": {"method": "r²SCAN+rVV10", "program": "our DFT code", "energy_above_hull_meV_per_atom": 208, "magnetic_order": "none"}, "notes_on_the_results": {"notes": ["The remaining notes are on the crystal's structure and ground state.", "In our tests on crystals of molecules, so narrow a gap in r²SCAN+rVV10 was typically 40 to 50% narrower than HSE06's."]}, "run_times": {"this_property": ["Our DFT code, r²SCAN+rVV10 single point with Bader charges (43 atoms, 100 k-points): 45 s on 16 vCPUs (AMD EPYC)."]}}